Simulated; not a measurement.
{"formula": "Ga(IO3)3", "space_group": "P6_3", "property": "relaxed structure and formation energy", "method": {"name": "r²SCAN", "program": "our DFT code", "known_error": "On oxides and halides in our tests, it missed measured formation enthalpies by 0.07 eV per atom and volumes by 1% on average. Its competing phases and elements may have used any of our builds. Put on one zero, their energies agreed within 0.13 meV per atom in nine of ten, but about one magnetic run in fifty ended in another state."}, "notes": ["A learned potential took the relaxation's first steps, and DFT finished it. No distortion of lower symmetry was looked for, except any that an order of spins or orbitals brings, so the crystal may be unstable against one.", "The values with spin–orbit coupling rest on a further run, with no atom moved. All the others leave it out. In our tests on six compounds, our DFT code and VASP differed by 0.01 eV per atom on average in the coupling's effect on the formation energy.", "The hull is built from a list of measured and predicted phases of these elements, in the same method. Most of those were relaxed by a learned potential and then loosely by DFT, which in a few left the potential's cell as it was.", "A label such as O1 counts that element's sites, in the structure's order.", "The formation energy is relative to α-Ga, solid I₂ and O₂ molecules.", "The gap in r²SCAN is typically 20 to 30% too narrow, by our tests."], "structure": {"cell": {"a": 9.128, "c": 5.308}, "sites": [["Ga", "2b", "1/3", "2/3", 0], ["I", "6c", 0.0226, 0.3364, 0.642], ["O", "6c", 0.0482, 0.2207, 0.8928], ["O", "6c", 0.127, 0.5498, 0.7894], ["O", "6c", 0.1915, 0.7128, 0.2283]], "relaxed_in": "r²SCAN", "before_relaxation": {"source": "a measured one from the Crystallography Open Database", "space_group": "P6_3", "cell": {"a": 9.092, "c": 5.286}, "sites": [["Ga", "2b", "1/3", "2/3", 0], ["I", "6c", 0.0234, 0.3371, 0.6406], ["O", "6c", 0.0508, 0.2201, 0.8888], ["O", "6c", 0.1273, 0.5501, 0.7866], ["O", "6c", 0.1916, 0.7137, 0.2276]]}}, "values": {"formation_energy_eV_per_atom": -0.623, "energy_above_hull_meV_per_atom": 0, "cohesive_energy_eV_per_atom": 3.1, "band_gap_eV": 3.96, "gap_is_direct": false, "least_direct_gap_eV": 4.01, "density_g_per_cm3": 5.15, "volume_Å3_per_atom": 14.73, "magnetic_order": "none", "formation_energy_with_spin_orbit_eV_per_atom": -0.608, "band_gap_with_spin_orbit_eV": 3.9, "least_direct_gap_with_spin_orbit_eV": 3.94, "dimensions_of_bonding": 3, "is_polar": true, "nearest_neighbours_Å": {"I–O": 1.79, "Ga–O": 1.97}, "neighbours": {"Ga": "6 O (3 at 1.97 and 3 at 1.98 Å) [GaO₆ octahedron, angles 85 to 98°]", "I": "3 O (1 at 1.79, 1 at 1.83 and 1 at 1.86 Å) [IO₃ trigonal pyramid]", "O1": "1 I at 1.79 Å", "O2": "1 I at 1.86 Å and 1 Ga at 1.98 Å (I–O–Ga 131°)", "O3": "1 I at 1.83 Å and 1 Ga at 1.97 Å (I–O–Ga 122°)"}, "lowest_mixture_of_other_formulas": [{"formula": "I2O5", "space_group": "P2_1/c", "share_of_atoms": 0.808, "formation_energy_eV_per_atom": -0.221, "structure_is_from": "the Materials Project"}, {"formula": "Ga2O3", "space_group": "C2/m", "share_of_atoms": 0.192, "formation_energy_eV_per_atom": -2.087, "structure_is_from": "the Materials Project"}], "energy_above_that_mixture_meV_per_atom": -42}, "measured": ["Measured at 290 K: a = 9.092 Å and c = 5.286 Å (Chen et al., Acta Crystallographica C, 2005; COD 2015120). The relaxed volume is 1.2% larger. In the measured cell, the relaxed fractional coordinates put every atom within 0.03 Å of its measured place.", "The measured optical gap is 3.94 eV, at an unstated temperature, by optical measurement, taken here to be of the form with space group P6_3 (Wang et al., Journal of Materials Chemistry C, 2023).", "Measured: volume 14.56 Å³/atom (290 K, diffraction)."], "notes_on_the_results": {"notes": ["Through its 6 O, Ga shares corners with 6 I. Through its 3 O, I shares corners with 2 Ga.", "Another structure of this formula, one built by analogy with a form of InI₃O₉, in space group R-3, lies 16 meV per atom above the crystal.", "The relaxed crystal is itself among the listed phases, one from the Materials Project, and the Materials Project or the COD lists a sample in its space group.", "No moments survive from a start with parallel spins.", "The band gap is indirect, from M to Γ. The least direct gap lies at Γ."]}, "run_times": {"relaxation_and_ground_state": ["Our DFT code, r²SCAN single point, 3 runs (26 atoms): from 19 s (36 k-points) to 57 s (112 k-points) on 4 vCPUs, summing to 99 s.", "Our DFT code, r²SCAN relaxation (26 atoms, 45 k-points, 8 steps): 78 s on 4 vCPUs (Intel Xeon Platinum 8259CL).", "Our DFT code, r²SCAN single point with band energies, 3 runs (26 atoms, 45 k-points): from 13 s (bands at 21 k-points) to 36 s (bands at 32 k-points) on 16 vCPUs (AMD EPYC), summing to 76 s.", "Our DFT code, r²SCAN+SOC single point with band energies (26 atoms, 36 k-points, bands at 10 k-points): 39 s on 16 vCPUs (AMD EPYC).", "Together these used 42 vCPU-minutes."]}}